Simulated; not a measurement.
{"formula": "ZnAl2O4", "space_group": "Fd-3m", "property": "the elastic constants, and the bulk, shear and Young's moduli, in a hybrid", "method": {"name": "small strains in a hybrid, starting from the crystal as relaxed in PBE0", "program": "dft", "run_in": "PBE0", "as_run": ["The DFT code strained the relaxed crystal in PBE0. Its stresses are corrected for a coarse k-mesh by runs of r²SCAN."], "in_general": "The crystal is strained slightly along each independent direction, in the hybrid that relaxed it and its own magnetic order. Each cell's atoms are relaxed on a coarse k-mesh, and r²SCAN's change of stress on a fine one corrects for that, except in a magnetic or correlated insulator, or where a strain nearly closes r²SCAN's gap. The moduli are Hill's means at 0 K. The DFT code relaxes the crystal and each strained cell's atoms, and gives the stresses. Our own scripts combine them and fit the constants."}, "notes": ["The DFT code strained the relaxed crystal in PBE0. Its stresses are corrected for a coarse k-mesh by runs of r²SCAN."], "values": {"bulk_modulus_in_GPa": 212, "shear_modulus_in_GPa": 111, "Young's_modulus_in_GPa": 283}, "structure": {"origin_choice": 2, "cell": {"a": 8.079}, "sites": [["Zn", "8a", 0.125, 0.125, 0.125], ["Al", "16d", 0.5, 0.5, 0.5], ["O", "32e", 0.2642, 0.2642, 0.2642]], "relaxed_in": "PBE0", "starting_structure": "a measured one from the Crystallography Open Database"}, "notes_on_the_results": {"notes": ["Elastic constants in GPa (atoms relaxed under strains of about 1%): C₁₁ = 305, C₁₂ = 165, C₄₄ = 151.", "A polycrystal, by Hill's mean: bulk modulus 212 GPa, shear modulus 111 GPa, Young's modulus 283 GPa, Poisson's ratio 0.28.", "Held at the hybrid's lattice and not its own, and with its atoms relaxed, r²SCAN gives a bulk modulus of 212 GPa and a shear modulus of 110 GPa."]}, "run_times": {"this_calculation": ["r²SCAN relaxation in a fixed cell for the elastic constants, 3 runs (14 atoms, 5×5×5 k-mesh): from 6 s (3 steps) to 18 s (5 steps) on 4 vCPUs (AMD EPYC), summing to 41 s.", "PBE0 relaxation in a fixed cell for the elastic constants, 2 runs (14 atoms, 3×3×3 k-mesh, 4 steps): 22 to 54 s each on 16 vCPUs.", "r²SCAN single point for the elastic constants, 4 runs (14 atoms): from 3 s (3×3×3 k-mesh) to 5 s (5×5×5 k-mesh) on 4 vCPUs (AMD EPYC), summing to 16 s.", "Together these used 24 vCPU-minutes."]}}